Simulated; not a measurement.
{"formula": "Li2BaTiSe4", "space_group": "I-42m", "property": "effective masses", "method": {"name": "r²SCAN+rVV10 without spin–orbit coupling or phonons, as the bare bands' conductivity masses, averaged over each edge's carriers at 300 K", "program": "The DFT code and BoltzTraP2 26.3.1", "known_error": "In our tests against HSE06 with spin–orbit coupling, r²SCAN's mean masses were 8% off for the electrons of 12 semiconductors and 13% off for the holes of nine, which were mostly too light."}, "notes": ["A carrier's mass is the harmonic mean over directions.", "The distance to the next band is the least at one k-point, among the states within 0.1 eV of the edge.", "Coordinates of k are in the reciprocal axes of the conventional cell.", "The remaining notes are on the crystal's structure and ground state.", "The gap in r²SCAN+rVV10 is typically 20 to 30% too narrow, by our tests."], "structure": {"cell": {"a": 7.01, "c": 8.417}, "sites": [["Li", "4d", 0, 0.5, 0.25], ["Ba", "2a", 0, 0, 0], ["Ti", "2b", 0, 0, 0.5], ["Se", "8i", 0.1966, 0.1966, 0.3359]], "relaxed_in": "r²SCAN+rVV10", "starting_structure": "a calculated one from the Alexandria database"}, "values": {"electron_mass_mₑ": 2.7, "electron_masses_by_direction_mₑ": {"in the ab plane": 3.0, "along c": 2.2}, "electron_density_of_states_mass_mₑ": 4.8, "effective_density_of_conduction_states_at_300_K_per_cm3": 2.7e+20, "conduction_bottom_at": "zone-boundary point k = (0, 0, 1)", "distance_to_the_next_conduction_band_eV": 0.0, "hole_mass_mₑ": 0.8, "hole_masses_by_direction_mₑ": {"in the ab plane": 0.82, "along c": 0.76}, "hole_density_of_states_mass_mₑ": 0.75, "effective_density_of_valence_states_at_300_K_per_cm3": 1.6e+19, "valence_top_at": "zone-boundary point k = (0, 0, 1)", "distance_to_the_next_valence_band_eV": 0.4}, "ground_state": {"method": "r²SCAN+rVV10", "program": "dft", "energy_above_hull_meV_per_atom": 34, "magnetic_order": "none"}, "run_times": {"this_property": ["r²SCAN+rVV10 single point with band energies (8 atoms, 75 k-points, bands at 40 k-points): 13 s on 4 vCPUs (Intel Xeon).", "r²SCAN+rVV10 single point with band energies, 4 runs (8 atoms, 75 k-points): from 14 s (bands at 106 k-points) to 29 s (bands at 320 k-points) on 16 vCPUs (Intel Xeon), summing to 79 s.", "BoltzTraP2, band interpolation and Boltzmann transport (8 atoms, 5 bands, 304 irreducible k-points): 5 s on 4 vCPUs (AMD EPYC).", "Together these used 22 vCPU-minutes."]}}